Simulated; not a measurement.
{"formula": "Sc2MgRh4Ga", "space_group": "P4/mmm", "property": "relaxed structure and formation energy", "method": {"name": "r²SCAN", "program": "dft", "known_error": "On alloys and other crystals with few anions or none in our tests, it missed measured formation enthalpies by 0.05 eV per atom and volumes by 1.5% on average. Its competing phases and elements may have used one too. Put on one zero, their energies agreed within 0.13 meV per atom in nine of ten, but about one magnetic run in fifty ended in another state."}, "notes": ["A learned potential took the relaxation's first steps, and DFT finished it. No distortion of lower symmetry was looked for, except any that an order of spins or orbitals brings, so the crystal may be unstable against one.", "The hull is built from a list of measured and predicted phases of these elements, in the same method. Most of those were relaxed by a learned potential and then loosely by DFT, which in a few left the potential's cell as it was.", "In our tests the cohesive energies of 22 transition metals missed by 0.4 eV per atom on average, and a compound carries its elements' errors in proportion.", "The states at the Fermi level are averaged over about 0.1 eV.", "A label such as Sc1 counts that element's sites, in the structure's order.", "Our list of phases has no other structure of this formula, so none was compared."], "structure": {"cell": {"a": 4.411, "c": 6.244}, "sites": [["Sc", "1a", 0, 0, 0], ["Sc", "1d", 0.5, 0.5, 0.5], ["Mg", "1b", 0, 0, 0.5], ["Rh", "4i", 0, 0.5, 0.244], ["Ga", "1c", 0.5, 0.5, 0]], "relaxed_in": "r²SCAN", "before_relaxation": {"source": "a calculated one from the Open Quantum Materials Database", "space_group": "P4/mmm", "cell": {"a": 4.447, "c": 6.299}, "sites": [["Sc", "1a", 0, 0, 0], ["Sc", "1d", 0.5, 0.5, 0.5], ["Mg", "1b", 0, 0, 0.5], ["Rh", "4i", 0, 0.5, 0.244], ["Ga", "1c", 0.5, 0.5, 0]]}}, "values": {"formation_energy_eV_per_atom": -0.942, "energy_above_hull_meV_per_atom": 0, "cohesive_energy_eV_per_atom": 5.24, "band_gap_eV": 0.0, "states_at_fermi_level_per_eV_per_atom": 0.3, "unenhanced_sommerfeld_coefficient_mJ_per_K2_per_mol_of_atoms": 0.71, "density_g_per_cm3": 8.14, "volume_Å3_per_atom": 15.19, "magnetic_order": "none", "dimensions_of_bonding": 3, "is_polar": false, "nearest_neighbours_Å": {"Rh–Ga": 2.68, "Sc–Rh": 2.68, "Mg–Rh": 2.72}, "neighbours": {"Sc1": "8 Rh at 2.68 Å, 4 Ga at 3.12 Å and 2 Mg at 3.12 Å", "Sc2": "8 Rh at 2.72 Å, 4 Mg at 3.12 Å and 2 Ga at 3.12 Å", "Mg": "8 Rh at 2.72 Å and 6 Sc at 3.12 Å", "Rh": "4 Sc (2 at 2.68 and 2 at 2.72 Å), 2 Ga at 2.68 Å, 2 Mg at 2.72 Å and 6 Rh (1 at 3.05, 4 at 3.12 and 1 at 3.20 Å)", "Ga": "8 Rh at 2.68 Å and 6 Sc at 3.12 Å"}, "lowest_mixture_of_other_formulas": [{"formula": "Sc2MgRh3", "space_group": "P-3m1", "share_of_atoms": 0.5, "formation_energy_eV_per_atom": -0.94, "structure_is_by_analogy": true}, {"formula": "ScMgRh4Ga2", "space_group": "P4/mmm", "share_of_atoms": 0.333, "formation_energy_eV_per_atom": -0.896, "structure_is_from": "OQMD"}, {"formula": "ScRh2Ga", "space_group": "Fm-3m", "share_of_atoms": 0.167, "formation_energy_eV_per_atom": -1.038, "structure_is_from": "the Materials Project"}], "energy_above_that_mixture_meV_per_atom": -1}, "notes_on_the_results": {"notes": ["The formation energy is relative to hcp Sc (ferromagnetic in r²SCAN, unlike the real metal; the moments lower it by about 40 meV per atom), hcp Mg, fcc Rh and α-Ga.", "The relaxed crystal is itself among the listed phases, one from OQMD.", "No lower state came from starting with parallel spins."]}, "run_times": {"relaxation_and_ground_state": ["The learned potential PET-MAD, first guess at the structure, which DFT may not use (8 atoms): 11 s on 4 vCPUs (Intel Xeon).", "r²SCAN single point, 5 runs (8 atoms): from 8 s (72 k-points, spin-polarised) to 17 s (256 k-points, spin-polarised, light settings) on 4 vCPUs (AMD EPYC), summing to 57 s.", "r²SCAN relaxation (8 atoms, 294 k-points, 5 steps): 17 s on 4 vCPUs (AMD EPYC).", "r²SCAN single point with band energies (8 atoms, 392 k-points, bands at 186 k-points): 16 s on 4 vCPUs (AMD EPYC).", "Together these used 6.7 vCPU-minutes."]}}